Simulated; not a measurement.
{"formula": "Ca5Si2As6", "space_group": "Pbam", "property": "orbital make-up of the electronic states", "method": {"name": "r²SCAN, with Löwdin's projections of the states", "program": "our DFT code", "known_error": "In our tests on 61 crystals, our DFT code and VASP agreed within 0.05 eV on a centre and 1 point on a share nine times in ten, but another choice of orbitals often changes a share by 10 to 60% of itself, and typically moves a centre by 0.1 eV, or by 0.3 for an early metal's d and 0.7 for a metal's p."}, "notes": ["Our DFT code projects the states on free atoms' orbitals, made orthogonal by Löwdin's method, and our own script averages over energy, so counts and shares are approximate.", "A shell's centre is the mean energy of the middle 80% of its filled states, over all its element's atoms, and its marks are the means around their 10% and 90% points. Its count includes its share of the bonds, so a formally empty shell has one too.", "Energies are from the valence-band top, and states are counted down to −17 eV. A shell may have gaps between its marks, so its centre is a mean and needn't be a level. Weight in a distant band can pull a mark far out, and the centre too.", "The shares of the highest filled and the lowest empty state are means over any states that are degenerate with them. Those within 0.3 eV can differ, since a flatter band nearby can outweigh that state.", "The rest of the states lies in shells that aren't named, such as most elements' outer s, or in no orbital, as between the atoms. Most metals' empty p shells aren't projected on, so their neighbours' counts and shares take in part of that weight.", "The empty d shell of Ca is projected on for the shares, and not for the counts.", "The d shell of Ca is wide enough to take in part of the neighbours' states, so its weight in the filled states can be too high."], "caution": "The crystal's structure or ground state is in some doubt; see the notes after the results.", "structure": {"cell": {"a": 11.229, "b": 13.882, "c": 3.967}, "sites": [["Ca", "2a", 0, 0, 0], ["Ca", "4g", 0.0721, 0.2455, 0], ["Ca", "4g", 0.1589, 0.5068, 0], ["Si", "4h", 0.1778, 0.7148, 0.5], ["As", "4g", 0.1825, 0.8233, 0], ["As", "4h", 0.0102, 0.6167, 0.5], ["As", "4h", 0.162, 0.0985, 0.5]], "relaxed_in": "r²SCAN", "starting_structure": "a calculated one from the Alexandria database"}, "values": {"filled_shells": {"Si 3p": {"electrons_per_atom": 2.5, "centre_eV": null, "lower_mark_eV": null, "upper_mark_eV": -2.6}, "As 4s": {"electrons_per_atom": 1.7, "centre_eV": -10.49, "lower_mark_eV": -12.2, "upper_mark_eV": -5.7}, "As 4p": {"electrons_per_atom": 4.4, "centre_eV": -2.37, "lower_mark_eV": -5.0, "upper_mark_eV": -0.7}}, "shares_within_0.3_eV_of_the_valence_band_top_percent": {"As 4p": 82, "Ca 3d": 13, "As 4s": 1, "Si 3p": 1, "the rest": 4}, "shares_within_0.3_eV_of_the_conduction_band_bottom_percent": {"As 4p": 24, "Ca 3d": 23, "Si 3p": 15, "As 4s": 8, "the rest": 31}, "shares_of_the_highest_filled_state_percent": {"As 4p": 87, "Ca 3d": 11, "the rest": 2}, "shares_of_the_lowest_empty_state_percent": {"Ca 3d": 24, "As 4p": 18, "Si 3p": 14, "As 4s": 10, "the rest": 33}}, "ground_state": {"method": "r²SCAN", "program": "our DFT code", "energy_above_hull_meV_per_atom": 46, "magnetic_order": "none"}, "notes_on_the_results": {"notes": ["Part of Si 3p lies far down, among the s bands, which pull its lower mark down to −10.9 eV, and can pull its centre too, which comes out at −5.17 eV, so neither is given as a value.", "The remaining notes are on the crystal's structure and ground state.", "Another structure of this formula, one built by analogy with a form of Ca₅Sn₂As₆, in space group Pbam too but with its atoms arranged differently, lies 20 meV per atom below the crystal.", "In r²SCAN, a gap as narrow as this crystal's is often half the real one, or less."]}, "run_times": {"this_property": ["Our DFT code, r²SCAN single point with density of states, 2 runs (26 atoms, 72 k-points, 280-point k-mesh for the density of states): 47 s to 2.1 min each on 16 vCPUs.", "Of these, the runs added for the analysis of the shells (methods run: r²SCAN) used 34 vCPU-minutes.", "Of these, the runs added for the analysis of the band edges (methods run: r²SCAN) used 13 vCPU-minutes.", "A calculation may also rest on runs that weren't added for it."]}}